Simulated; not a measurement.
{"formula": "TiIr3Al2", "space_group": "P4/mmm", "property": "relaxed structure and formation energy", "method": {"name": "r²SCAN", "program": "our DFT code", "known_error": "On alloys and other crystals with few anions or none in our tests, it missed measured formation enthalpies by 0.05 eV per atom and volumes by 1.5% on average. Its competing phases and elements may have used any of our builds. Put on one zero, their energies agreed within 0.13 meV per atom in nine of ten, but about one magnetic run in fifty ended in another state."}, "notes": ["A learned potential took the relaxation's first steps, and DFT finished it. No distortion of lower symmetry was looked for, except any that an order of spins or orbitals brings, so the crystal may be unstable against one.", "The values with spin–orbit coupling rest on a further run, with no atom moved. All the others leave it out. In our tests on six compounds, our DFT code and VASP differed by 0.01 eV per atom on average in the coupling's effect on the formation energy.", "The hull is built from a list of measured and predicted phases of these elements, in the same method. Most of those were relaxed by a learned potential and then loosely by DFT, which in a few left the potential's cell as it was.", "In our tests the cohesive energies of 22 transition metals missed by 0.4 eV per atom on average, and a compound carries its elements' errors in proportion.", "The states at the Fermi level are averaged over about 0.1 eV.", "A label such as Ir1 counts that element's sites, in the structure's order.", "The formation energy is relative to ω-Ti (lower in r²SCAN than its usual form), fcc Ir and fcc Al.", "Our list of phases has no other structure of this formula, so none was compared."], "values": {"formation_energy_eV_per_atom": -1.033, "energy_above_hull_meV_per_atom": 32, "cohesive_energy_eV_per_atom": 6.57, "band_gap_eV": 0.0, "states_at_fermi_level_per_eV_per_atom": 0.31, "unenhanced_sommerfeld_coefficient_mJ_per_K2_per_mol_of_atoms": 0.74, "density_g_per_cm3": 13.48, "volume_Å3_per_atom": 13.93, "magnetic_order": "none", "formation_energy_with_spin_orbit_eV_per_atom": -1.01, "band_gap_with_spin_orbit_eV": 0.0, "states_at_fermi_level_with_spin_orbit_per_eV_per_atom": 0.33, "dimensions_of_bonding": 3, "is_polar": false, "nearest_neighbours_Å": {"Ir–Al": 2.59, "Ti–Ir": 2.72}, "neighbours": {"Ti": "8 Ir at 2.72 Å and 4 Ti at 2.93 Å", "Ir1": "8 Al at 2.59 Å and 6 Ir (4 at 2.93 and 2 at 3.11 Å)", "Ir2": "4 Al at 2.59 Å, 4 Ti at 2.72 Å and 5 Ir (4 at 2.93 and 1 at 3.11 Å)", "Al": "8 Ir at 2.59 Å and 4 Al at 2.93 Å"}, "shortest_distances_of_other_pairs_Å": {"Ti–Al": 3.32}, "lowest_mixture_of_other_formulas": [{"formula": "Ir2TiAl", "space_group": "I4/mmm", "share_of_atoms": 0.667, "formation_energy_eV_per_atom": -1.078, "structure_is_from": "OQMD"}, {"formula": "IrAl", "space_group": "Pm-3m", "share_of_atoms": 0.333, "formation_energy_eV_per_atom": -1.037, "structure_is_from": "the Materials Project"}], "energy_above_that_mixture_meV_per_atom": 32}, "structure": {"cell": {"a": 2.926, "c": 9.762}, "sites": [["Ti", "1a", 0, 0, 0], ["Ir", "1d", 0.5, 0.5, 0.5], ["Ir", "2h", 0.5, 0.5, 0.1812], ["Al", "2g", 0, 0, 0.34]], "relaxed_in": "r²SCAN", "before_relaxation": {"source": "a calculated one from the Alexandria database", "space_group": "P4/mmm", "cell": {"a": 2.933, "c": 9.912}, "sites": [["Ti", "1a", 0, 0, 0], ["Ir", "1d", 0.5, 0.5, 0.5], ["Ir", "2h", 0.5, 0.5, 0.1782], ["Al", "2g", 0, 0, 0.3392]]}}, "notes_on_the_results": {"notes": ["The relaxed crystal is itself among the listed phases, one from Alexandria.", "No lower state came from starting with parallel or opposed spins. The first, coarse run had moments, which died in the relaxation."]}, "run_times": {"relaxation_and_ground_state": ["The learned potential PET-MAD, first guess at the structure, which DFT may not use (6 atoms): 11 s on 4 vCPUs (Intel Xeon).", "Our DFT code, r²SCAN single point, 11 runs: from 4 s (6 atoms, 128 k-points, spin-polarised) to 17 s (12 atoms, 196 k-points, spin-polarised, light settings) on 4 vCPUs, summing to 1.8 min.", "Our DFT code, r²SCAN relaxation, 2 runs (6 atoms, 5 steps): 9 s (1,014 k-points) and 19 s (486 k-points, spin-polarised) on 4 vCPUs (Intel Xeon).", "Our DFT code, r²SCAN relaxation (6 atoms, 486 k-points, spin-polarised, 5 steps): 5 s on 16 vCPUs (AMD EPYC).", "Our DFT code, r²SCAN single point with band energies (6 atoms, 512 k-points, bands at 247 k-points): 20 s on 4 vCPUs (Intel Xeon Platinum 8259CL).", "Our DFT code, r²SCAN single point with density of states (6 atoms, 200 k-points, 1,600-point k-mesh for the density of states): 10 s on 4 vCPUs (Intel Xeon Platinum 8124M).", "Our DFT code, r²SCAN+SOC single point with density of states (6 atoms, 200 k-points, 1,600-point k-mesh for the density of states): 39 s on 4 vCPUs (Intel Xeon Platinum 8259CL).", "Together these used 16 vCPU-minutes."]}}